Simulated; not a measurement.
{"subject": "Diffusion of one Rh adatom on bare InP(110)", "series": ["Adatoms on bare InP(110), in which the adatom changes", "Rh adatoms on bare faces of compounds and semiconductors, in which the substrate changes"], "substrate": "The cell has In₃₀P₃₀ and one adatom, in 12.49 × 11.77 Å at 90°, and is 24.3 Å high. The slab was cut from the bulk crystal, with 5 atomic layers and a bare, relaxed back. The lowest 2 are held. Its lattice constants are r²SCAN+rVV10's. The clean slab was relaxed in each semilocal method, also from one random shake, which found nothing lower by over 0.02 eV.", "method": {"r²SCAN+rVV10": "Plane-wave PAW in the DFT code, with a cutoff of 450 eV (the middle of a smooth one), 2 × 2 k-points shifted off Γ, Gaussian smearing of 0.01 eV extrapolated to zero, and a dipole correction. Spin is collinear, with a free moment. Each site and saddle is converged to 0.03 eV/Å on DFT's own forces, and each saddle's DFT curvature along its path is negative or nearly zero, unless a doubt says otherwise. Forces had an SCF tolerance of 1e-6 eV an atom, which is looser than the default. Each energy had the default, and the program's search for lower electronic states.", "rev-vdW-DF2": "Converged in the same way in the same cell, with a cutoff of 420 eV. Its points began at r²SCAN+rVV10's, and it had no search of its own for other sites or paths.", "PBEsol": "Converged in the same way in the same cell, with a cutoff of 420 eV. Its points began at r²SCAN+rVV10's, and it had no search of its own for other sites or paths.", "HSE06+D3(BJ)": "Single points on r²SCAN+rVV10's structures, at 420 eV, with the search for lower electronic states. D3 has its published weights, under which its coefficients can jump along a path, so the barriers are HSE06's without it. Only each route's highest saddle was repeated.", "search": "The learned potential PET-MAD-S v1.6.0, corrected to this case's 65 r²SCAN+rVV10 points, proposed the structures. From 17 unlike places it found 4 sites and traced 6 paths between sites. Exchange with the surface's atoms isn't covered. Every energy here is DFT's, but which sites a saddle joins, and the stability of each point in other directions, rest on that corrected potential. Further rounds let routes stop at minima beneath the surface that lie above the lowest site, but DFT converged no lower route, so the sites and routes are the earlier rounds'.", "left_out": "The energies have no zero-point or thermal part, and no spin–orbit coupling. The cell is neutral, and the surface has no defects but those named."}, "known_errors": ["Against 87 measured barriers on flat faces, mostly of metals, r²SCAN+rVV10's median error is 26% (0.08 eV), more often too high than too low, which misses our mark of 20%. Between cases that share an adatom or a substrate and differ by over 0.1 eV, it has the right order in 169 of 186 pairs, with a mean error of 47% of the mean difference. The measurements have errors too, and those of different laboratories sometimes differ severalfold. Only 9 of them aren't on metals (Ge(001), Si(001), TiO2(110), graphene), and there the median error is 31% (0.09 eV), or 26% in PBEsol.", "Against 26 measured adsorption energies of metal atoms, nearly all on metals, r²SCAN+rVV10's median error is 26% (0.53 eV; always guessing the measured median gives 15%), and it binds too strongly in 21. That misses our mark of 10%.", "A harder search from other starts, begun on another potential, was made for 19 random cases of this sort (4 slower ones, on the less symmetric faces above all, had not ended, and may do worse). It changed 1 of 18 barriers by over 0.03 eV (+0.12 eV), and 3 more had a value in only one of the searches. Rearranged structures are only met by chance, and it met one over 0.1 eV below the usual search's lowest in 4 of those cases. In one its lowest site was 0.1 eV (3%) lower.", "Thicker or wider slabs of this sort weren't tried with an adatom."], "meanings": "An adsorption energy is from the clean slab and the free atom, and is negative where the atom binds. A barrier for hopping is the highest saddle on the lowest route that was found from the adatom's lowest site to a copy of it, less that site's energy. A structure counts as rearranged, and not as a site, if an atom of the slab has left its place, or if the adatom lies over 2 Å below where it would touch the slab from above (by covalent radii).", "doubts": ["Some of these results are doubtful; see the notes after them."], "energies_eV": {"barrier for hopping, in the easiest direction": {"r²SCAN+rVV10": 0.475, "rev-vdW-DF2": 0.482, "PBEsol": 0.572, "HSE06": 0.393}, "barrier for hopping, in any other direction": {"r²SCAN+rVV10": 1.505, "rev-vdW-DF2": 1.476, "PBEsol": 1.812, "HSE06": 1.139}, "adsorption energy": {"r²SCAN+rVV10": -4.277, "rev-vdW-DF2": -4.668, "PBEsol": -5.333, "HSE06+D3(BJ)": -3.834}, "adsorption energy in the rearranged structure": {"r²SCAN+rVV10": -4.808}}, "agreement_between_methods": ["The barrier for hopping spans 0.179 eV among these 4 methods, or 37% of their mean size.", "The adsorption energy spans 1.499 eV among these 4 methods, or 33% of their mean size.", "They agree on the sign of each energy that more than one of them gives."], "routes_in_r²SCAN+rVV10": {"barrier for hopping, in the easiest direction": "The route runs along the [1-10] chains. On the corrected potential the route has 3 moves, of 2.5, 2.5 and 0.7 Å, and advances by (-4.2, 0.0) Å.", "barrier for hopping, in any other direction": "The route runs across the [1-10] chains. On the corrected potential the route has 4 moves, of 2.5, 1.7, 2.8 and 2.1 Å, and advances by (-4.2, -5.9) Å."}, "sites_and_saddles_in_r²SCAN+rVV10": {"lowest site": {"nearest_neighbours_A": "1 P at 2.43, 1 P at 2.49, 1 In at 2.57, 1 P at 2.65, 1 In at 2.75, 1 In at 2.77", "height_over_the_clean_slab's_outermost_atom_A": -0.52, "most_displaced_atom_of_the_slab": "In, by 0.59 Å", "adatom's_Bader_charge_e": -0.2, "adatom's_Hirshfeld_moment_muB": 0.5, "cell's_moment_muB": 1.0, "highest_filled_and_lowest_empty_level_at_the_sampled_k_points_from_the_vacuum_eV": {"r²SCAN+rVV10": [-4.8, -4.18], "HSE06+D3(BJ)": [-4.96, -3.79]}, "atoms_around_the_adatom_A": "Rh 0.00 0.00 0.00; P 1.63 -0.27 -1.79; P -0.23 2.43 0.46; In 2.14 1.40 0.20; P -0.29 -2.60 0.41; In -0.45 -1.78 -2.05; In -2.44 1.32 -0.09; P -2.56 -0.34 -1.99"}, "saddle of the hop in the easiest direction": {"energy_over_the_lowest_site_eV": 0.475, "nearest_neighbours_A": "1 P at 2.25, 1 P at 2.34, 1 In at 2.58, 1 In at 2.73", "height_over_the_clean_slab's_outermost_atom_A": -0.4, "most_displaced_atom_of_the_slab": "In, by 0.34 Å", "adatom's_Bader_charge_e": -0.27, "adatom's_Hirshfeld_moment_muB": 0.56, "cell's_moment_muB": 1.0, "highest_filled_and_lowest_empty_level_at_the_sampled_k_points_from_the_vacuum_eV": {"r²SCAN+rVV10": [-5.05, -4.51], "HSE06+D3(BJ)": [-5.34, -4.03]}, "adatom's_rough_share_of_the_motion_along_the_path": 0.74, "atoms_around_the_adatom_A": "Rh 0.00 0.00 0.00; P -1.27 0.42 -1.81; P 0.75 -2.19 0.36; In 1.02 -1.09 -2.10; In -1.39 2.34 0.01; In 2.69 2.18 -0.23; P 3.01 0.45 -2.03; P 0.76 3.63 0.45; In -1.31 -3.51 -0.22; In -3.34 -1.05 -1.81; P -3.39 -2.29 0.44"}, "saddle of the hop in another direction": {"energy_over_the_lowest_site_eV": 1.505, "nearest_neighbours_A": "1 P at 2.15, 1 In at 2.50", "height_over_the_clean_slab's_outermost_atom_A": 1.5, "most_displaced_atom_of_the_slab": "P, by 0.53 Å", "adatom's_Bader_charge_e": -0.18, "adatom's_Hirshfeld_moment_muB": 0.85, "cell's_moment_muB": 1.0, "highest_filled_and_lowest_empty_level_at_the_sampled_k_points_from_the_vacuum_eV": {"r²SCAN+rVV10": [-4.93, -4.21], "HSE06+D3(BJ)": [-5.28, -3.53]}, "adatom's_rough_share_of_the_motion_along_the_path": 0.87, "atoms_around_the_adatom_A": "Rh 0.00 0.00 0.00; P -1.30 1.09 -1.33; In 1.21 -0.87 -2.01; P 3.15 0.67 -1.49; In -3.11 -0.52 -2.07; In -1.00 1.94 -3.74"}, "other site 1": {"energy_over_the_lowest_site_eV": 0.006, "nearest_neighbours_A": "1 P at 2.22, 2 P at 2.51, 2 In at 2.60, 1 In at 2.75", "height_over_the_clean_slab's_outermost_atom_A": -0.81, "most_displaced_atom_of_the_slab": "In, by 0.28 Å", "adatom's_Bader_charge_e": -0.33, "adatom's_Hirshfeld_moment_muB": 0.41, "cell's_moment_muB": 1.0, "highest_filled_and_lowest_empty_level_at_the_sampled_k_points_from_the_vacuum_eV": {"r²SCAN+rVV10": [-5.25, -4.57]}, "atoms_around_the_adatom_A": "Rh 0.00 0.00 0.00; P 0.00 1.71 -1.42; P -1.93 -1.27 0.98; P 1.94 -1.26 0.98; In 2.14 -0.05 -1.47; In -2.14 -0.05 -1.47; In 0.00 -2.74 0.24; In 0.00 3.55 0.26"}, "rearranged structure": {"energy_over_the_lowest_site_eV": -0.532, "nearest_neighbours_A": "1 P at 2.24, 2 P at 2.26, 1 In at 2.70", "height_over_the_clean_slab's_outermost_atom_A": -0.55, "most_displaced_atom_of_the_slab": "In, by 3.01 Å, with its neighbours 1 Rh at 2.70 Å", "adatom's_Bader_charge_e": -0.23, "adatom's_Hirshfeld_moment_muB": 0.35, "cell's_moment_muB": 1.0, "highest_filled_and_lowest_empty_level_at_the_sampled_k_points_from_the_vacuum_eV": {"r²SCAN+rVV10": [-4.76, -4.26]}, "atoms_around_the_adatom_A": "Rh 0.00 0.00 0.00; P 0.00 -1.41 -1.73; P -1.91 1.13 0.41; P 1.91 1.13 0.41; In 0.00 -2.12 1.67; In 2.06 2.69 -1.62; In -2.06 2.69 -1.62; In 0.00 -0.05 -3.86; In 2.03 -2.99 -1.73; In -2.03 -3.00 -1.73"}}, "clean_surface": {"band_edges_on_a_Γ_centred_2x2_mesh_from_the_vacuum_eV": {"r²SCAN+rVV10": [-5.41, -4.07], "HSE06+D3(BJ)": [-5.6, -3.91]}, "the_same_at_the_k_points_of_the_adatom's_runs,_which_can_miss_the_edges": {"r²SCAN+rVV10": [-5.66, -3.79], "HSE06+D3(BJ)": [-5.86, -3.61]}}, "free_atom": {"moment_muB": {"r²SCAN+rVV10": 3.0, "rev-vdW-DF2": 3.0, "PBEsol": 3.0, "HSE06+D3(BJ)": 3.0}}, "notes_on_the_results": {"doubts": ["The search met a structure in which the atom has gone beneath the surface, or displaced or reacted with its atoms, and which is 0.53 eV lower in r²SCAN+rVV10. So any barriers are those of a metastable adatom, and the barrier to that structure, which wasn't calculated, may be lower.", "In r²SCAN+rVV10 a path between sites that is lower than the hop leads down into a rearranged structure, on the corrected potential. It wasn't counted as a hop, so the atom may well sink or react before it hops, and no rates are given.", "At the lowest site the atom lies within the top layers, with six or more of their atoms around it, so it is no ordinary adatom."]}, "run_times": ["r²SCAN+rVV10 relaxation of a clean slab (60 atoms): 77 s on 16 vCPUs (AMD EPYC).", "search for sites and paths on the learned potential PET-MAD-S v1.6.0 (61 atoms): 359 s on 8 vCPUs (AMD EPYC).", "r²SCAN+rVV10 single points that steer the search in the DFT code, 13 runs (61 atoms): 64 to 324 s each on 16 vCPUs (AMD EPYC, AMD EPYC 9755, Intel Xeon).", "search for sites and paths on the learned potential PET-MAD-S v1.6.0, corrected to the DFT points so far, 10 runs (61 atoms): 121 to 2,022 s each on 8 vCPUs (AMD EPYC, Intel Xeon).", "r²SCAN+rVV10 points that settle a minimum, and its search for lower states, in the DFT code, 5 runs (61 atoms): 240 to 589 s each on 16 vCPUs (AMD EPYC, Intel Xeon).", "r²SCAN+rVV10 points that settle a saddle, and its search for lower states, in the DFT code, 5 runs (61 atoms): 227 to 394 s each on 16 vCPUs (AMD EPYC, Intel Xeon).", "r²SCAN+rVV10 single point of a clean slab, with the search for lower states, in the DFT code (60 atoms): 274 s on 16 vCPUs (Intel Xeon).", "r²SCAN+rVV10 states of a free atom in the DFT code (1 atoms): 35 s on 8 vCPUs (AMD EPYC).", "r²SCAN+rVV10 single point of a clean slab, for its band edges, in the DFT code (60 atoms): 9 s on one H200.", "r²SCAN+rVV10 single points for the adatom's vibrations in the DFT code, 3 runs (61 atoms): 174 to 431 s each on 16 vCPUs (AMD EPYC, Intel Xeon 6975P-C).", "rev-vdW-DF2 relaxation of a clean slab, 2 runs (60 atoms): 17 to 62 s each on 16 vCPUs (AMD EPYC).", "rev-vdW-DF2 single point of a clean slab, with the search for lower states, in the DFT code (60 atoms): 73 s on 16 vCPUs (AMD EPYC).", "rev-vdW-DF2 states of a free atom in the DFT code (1 atoms): 26 s on 8 vCPUs (AMD EPYC).", "rev-vdW-DF2 points that settle a saddle, and its search for lower states, in the DFT code, 2 runs (61 atoms): 239 to 445 s each on 16 vCPUs (Intel Xeon).", "rev-vdW-DF2 points that settle a minimum, and its search for lower states, in the DFT code, 2 runs (61 atoms): 186 to 219 s each on 16 vCPUs (Intel Xeon).", "PBEsol relaxation of a clean slab, 2 runs (60 atoms): 11 to 44 s each on 16 vCPUs (AMD EPYC).", "PBEsol single point of a clean slab, with the search for lower states, in the DFT code (60 atoms): 38 s on 16 vCPUs (AMD EPYC).", "PBEsol states of a free atom in the DFT code (1 atoms): 15 s on 8 vCPUs (AMD EPYC).", "PBEsol points that settle a saddle, and its search for lower states, in the DFT code, 2 runs (61 atoms): 178 to 299 s each on 16 vCPUs (Intel Xeon).", "PBEsol points that settle a minimum, and its search for lower states, in the DFT code, 2 runs (61 atoms): 156 to 206 s each on 16 vCPUs (AMD EPYC, Intel Xeon).", "HSE06+D3(BJ) single point of a clean slab, with the search for lower states, in the DFT code (60 atoms): 29 s on one H200.", "HSE06+D3(BJ) states of a free atom in the DFT code (1 atoms): 34 s on 8 vCPUs (AMD EPYC).", "HSE06+D3(BJ) single point of a clean slab, for its band edges, in the DFT code (60 atoms): 9 s on one H200.", "HSE06+D3(BJ) single points, with the search for lower states, in the DFT code (61 atoms): 3,340 s on 32 vCPUs (AMD EPYC 9755)."]}